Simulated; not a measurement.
{"formula": "SrGaTaO5", "space_group": "C2/c", "property": "point defect", "of": {"defect": "F on O's site", "site": ["O", "4e", 0, 0.062, 0.25]}, "method": {"name": "r²SCAN supercell at one k-point, searched from several starting structures in PBEsol, corrected for its size, and set against HSE06's band edges", "program": "VASP 6.6.1, with our DFT code for the band edges and the permittivity, and pydefect 0.10.1 for the correction"}, "notes": ["Only the nearest neighbours are listed, so longer bonds may be left out. In such a compound of Ta, HSE06's gap may be too wide as well as too narrow, and the levels' depths err with it. The edges' error also passes into the formation energies of charged states, and of those with a shallow or localised carrier.", "The remaining notes are on the crystal's structure and ground state.", "In a wide-gap oxide of Ti, V, Nb, Ta, Mo or W, the gap in r²SCAN is typically 0 to 15% below the measured edge of absorption, by our tests."], "caution": "Some of these results are doubtful; see the notes after them.", "structure": {"cell": {"a": 6.912, "b": 9.239, "c": 7.482, "beta": 113.98}, "sites": [["Sr", "4e", 0, 0.3301, 0.25], ["Ga", "4e", 0, 0.6864, 0.25], ["Ta", "4a", 0, 0, 0], ["O", "4e", 0, 0.062, 0.25], ["O", "8f", 0.0961, 0.2008, 0.5999], ["O", "8f", 0.2003, 0.4402, 0.9129]], "relaxed_in": "r²SCAN", "starting_structure": "a calculated one from the Alexandria database"}, "values": {"host_band_gap_eV": 5.22, "stable_charges": [1, 0], "further_charges_may_be_stable": true, "transition_levels": [{"charges": "+1/0", "above_valence_band_eV": 4.73, "below_conduction_band_eV": 0.49, "kind": "electron localised at the defect"}], "formation_energy_with_fermi_level_at_valence_band_top_eV": {"+1": -2.82, "0": 1.91}, "formation_energy_with_fermi_level_in_mid_gap_eV": -0.21, "growth_for_these_energies": {"favours_the_defect": "most", "chemical_potentials_from_elements_at_0_K_eV": {"F": -4.51, "O": -3.36}, "in_equilibrium_with": ["solid SrF₂ from the Materials Project", "solid GaO from our own calculations", "solid SrTa₂O₆ from the Materials Project"]}, "unpaired_electrons": {"+1": 0, "0": 1}, "capture_of_a_carrier": {"charge_before": 0, "captures": "hole", "zero_phonon_line_eV": 4.73, "relaxation_energy_eV": 1.02, "mean_phonon_energy_meV": 82, "huang_rhys_factor": 12.5, "classical_barrier_to_nonradiative_capture_eV": 3.36, "emission_peak_if_radiative_eV": 3.71, "emission_width_at_300_K_eV": 0.71}}, "ground_state": {"method": "r²SCAN", "program": "our DFT code", "energy_above_hull_meV_per_atom": 0, "magnetic_order": "none"}, "notes_on_the_results": {"notes": ["Charges from +1 to −1 were calculated, in a supercell of 80 atoms whose images lie 10.5 Å apart. There, at one mean-value k-point, away from Γ, VASP relaxed eleven defect structures with PBEsol, and then, with r²SCAN, the best at each charge that the defect held. A relaxation stops, often at its first step in the second functional, once it is predicted to gain under 4 meV more in the first or 8 meV in the second, and that gain is counted. One that runs out of steps may have up to 50 meV left. The size correction (after Kumagai and Oba) uses a static permittivity of 13 to 38 by axis. Of three sites it is on the one that is lowest at a charge of +1, by 0.05 and 0.36 eV in PBEsol. Its other charges were started only there, and on another site its levels may differ.", "Aligned by the mean electrostatic potential, HSE06's valence-band top lies 0.74 eV below r²SCAN's, and its conduction-band bottom 0.34 eV above r²SCAN's, whose gap is 4.14 eV with the supercell's settings. These values leave out spin–orbit coupling, which narrows the ground state's gap by 0.05 eV. Unless it is said below, a deep level stays put while those edges move, so its depth changes by that edge's shift.", "At the level (+1/0) the electron is localised on a single Ta (one with 1 F and 5 O neighbours). Its energy is taken from the orbital that it fills, in the distorted cell with that orbital empty, since r²SCAN would spread it out, and moves with the conduction-band bottom from r²SCAN to HSE06. It isn't known whether the defect can turn negative, since no starting structure put a second electron into the first one's distortion.", "At a charge of +1, it has 2 Ta at 2.13 Å and 1 Sr at 2.48 Å, where O had 2 Ta at 1.96 Å and 1 Sr at 2.48 Å. At a charge of 0 the defect has the localised electron. 72% of its orbital is on one Ta, with 8% on another Ta nearby. The first Ta's 5 bonds to O, of 1.85 to 2.00 Å, lengthen by between 0.01 and 0.10 Å, and its bond to F, of 2.13 Å, hardly changes.", "At a charge of 0 the defect can capture a hole from the valence-band top, which frees 4.73 eV. The atoms then move, by 2.3 amu^½ Å in mass-weighted distance, and give 1.02 eV to phonons, so the emission peaks at 3.71 eV. Of that relaxation, 0.38 eV is the correction for the cell's size, mostly for the ions' polarisation beyond it. The motion and its forces are only those within the cell. By the forces that set off that motion, the phonons' mean energy is 82 meV, and so the Huang–Rhys factor is 12. That makes the band 0.68 eV wide at half its height in the cold, and 0.71 eV at 300 K. The two states' parabolas cross 3.4 eV up, which is the classical barrier to capture without light. Any error in HSE06's gap passes into these energies. Stiff modes rule the phonons' mean energy, so the Huang–Rhys factor is a lower bound. The hole is taken from its band's edge, though by this method it first traps itself in this crystal, by 0.84 eV, which would lower the zero-phonon line by as much. In our tests in GaN, this method's emission peaks were 0.15 to 0.9 eV too low.", "At a charge of −1 the extra electrons spread widely from each of the search's usual starting structures that settled in PBEsol, whose conduction band lies too low. So three distorted starting structures were relaxed again at a k-point where that band lies 0.19 eV higher. None gave a settled structure with those electrons localised in the gap. A DX centre isn't ruled out.", "F₂ and O₂ are taken as no richer than at 1000 K and 1 bar, and all else is at 0 K. With the Fermi level less than 2.82 eV above the valence-band top its energy is below zero, so it would form until it had pushed the Fermi level back."], "on_the_method": {"known_error": "Twenty donors' levels were 0.15 eV from measured ones on average, but the seven deeper than 0.1 eV were 0.4 off and the worst 1.4; formation energies were 0.5 eV off for Schottky and Frenkel pairs, nearly all in halides, and a like calculation of neutral oxygen vacancies was 0.8 eV off."}}, "run_times": {"this_property": ["Our DFT code, r²SCAN single point (16 atoms, 45 k-points): 3 s on 4 vCPUs (AMD EPYC 9R05).", "Our DFT code, HSE06 single point with band energies (16 atoms, 24 k-points, bands at 1 k-point): 41 s on 16 vCPUs (AMD EPYC).", "Our DFT code, r²SCAN single point with band energies (16 atoms, 100 k-points, bands at 4 k-points): 12 s on 4 vCPUs (Intel Xeon 6975P-C).", "Our DFT code, r²SCAN DFPT Γ-point phonons, permittivity and Born charges with their ground state (16 atoms, 45 k-points, further k-points of its own for the field's response): 27 s on 16 vCPUs (AMD EPYC).", "pydefect, finite-size charge corrections, 13 runs: 2 to 4 s each on 4 vCPUs, summing to 30 s.", "Its runs, timed or not, include those on the perfect crystal, and any on an element, but not those behind its hull of competing phases."]}}